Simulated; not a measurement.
{"formula": "YBi2InO6", "space_group": "P2_1/c", "property": "Seebeck coefficient against doping and temperature", "of": {"carriers": "electrons"}, "method": {"name": "Boltzmann equation at a constant relaxation time, on r²SCAN's bands with spin–orbit coupling", "program": "The DFT code and BoltzTraP2 26.3.1", "known_error": "In our only tests with gaps over 1 eV in r²SCAN, on three oxides and TiCoSb, whose gaps reach 2.2 eV, it fell short of all 14 measured coefficients, typically by a third. Our checks add no k-points between the lines that a note describes, so a value can occasionally be off by several times what they show, above all where many bands cross near an edge, as in a supercell."}, "notes": ["Each mass is that of one parabolic band with as many electrons and the same conductivity or Seebeck coefficient.", "The values without an axis are for grains of all orientations side by side. In so low a symmetry the axes are the conductivity's principal ones, which are found anew at each doping and temperature.", "While one sign of carrier conducts, the coefficient depends on how the relaxation time changes with energy, and not on its length. The second set of values has scattering in proportion to the density of states, which in doped crystals missed measurements by more, nearly always falling short, and sometimes had the wrong sign.", "The highest power factor is sought among the dopings of 10¹⁷ to 10²¹ per cm³ that give the coefficient the carriers' own sign, and leave the Fermi level within 0.5 eV of the gap.", "Doping only moves the Fermi level in the static crystal's bands, which is crude at 10²¹ per cm³. Phonon drag and polarons are left out, and whether the crystal can be so doped or so heated isn't calculated.", "The remaining notes are on the crystal's structure and ground state.", "With spin–orbit coupling a gap in r²SCAN is usually too narrow, so it needn't be nearer the real one than the gap without."], "values": {"net_doping_per_cm3": [1e+18, 1e+19, 1e+20, 1e+21], "seebeck_coefficient_microvolt_per_K": {"300 K": [-616, -419, -227, -66], "600 K": [-699, -501, -305, -124], "900 K": [-746, -547, -350, -160]}, "seebeck_coefficient_with_scattering_by_density_of_states_microvolt_per_K": {"300 K": [-547, -351, -173, -22], "600 K": [-644, -446, -251, -72], "900 K": [-695, -497, -300, -113]}, "seebeck_coefficient_by_axis_microvolt_per_K": {"best conducting": {"300 K": [-621, -423, -229, -56], "600 K": [-692, -493, -296, -110], "900 K": [-733, -535, -337, -145]}, "second": {"300 K": [-612, -414, -223, -63], "600 K": [-691, -493, -296, -111], "900 K": [-732, -534, -336, -143]}, "third": {"300 K": [-612, -416, -243, -188], "600 K": [-820, -622, -428, -239], "900 K": [-852, -654, -455, -249]}}, "conductivity_over_relaxation_time_1e18_per_ohm_m_s": {"300 K": [0.02, 0.2, 1.9, 15], "600 K": [0.015, 0.15, 1.5, 12], "900 K": [0.012, 0.12, 1.2, 9.9]}, "conductivity_over_relaxation_time_by_axis_1e18_per_ohm_m_s": {"best conducting": {"300 K": [0.032, 0.32, 3.1, 23], "600 K": [0.024, 0.24, 2.3, 18], "900 K": [0.018, 0.18, 1.7, 14]}, "second": {"300 K": [0.026, 0.26, 2.5, 18], "600 K": [0.019, 0.19, 1.9, 14], "900 K": [0.014, 0.14, 1.4, 11]}, "third": {"300 K": [0.0022, 0.022, 0.19, 2.5], "600 K": [0.0029, 0.029, 0.29, 3.8], "900 K": [0.0039, 0.039, 0.39, 4.5]}}, "fermi_level_above_the_conduction_band_bottom_eV": {"300 K": [-0.12, -0.06, 0.01, 0.12], "600 K": [-0.3, -0.18, -0.06, 0.1], "900 K": [-0.51, -0.33, -0.15, 0.06]}, "conductivity_mass_in_electron_masses": {"300 K": [1.4, 1.4, 1.5, 1.9], "600 K": [1.8, 1.8, 1.9, 2.3], "900 K": [2.4, 2.4, 2.4, 2.8]}, "seebeck_mass_in_electron_masses": {"300 K": [2.6, 2.6, 2.6, 2.3], "600 K": [2.5, 2.5, 2.5, 2.3], "900 K": [2.4, 2.4, 2.3, 2.2]}, "highest_power_factor_over_relaxation_time_1e10_W_per_m_K2_s": {"300 K": 11, "600 K": 20, "900 K": 26}, "doping_at_that_power_factor_per_cm3": {"300 K": 2e+20, "600 K": 5e+20, "900 K": 8e+20}, "seebeck_coefficient_at_that_power_factor_microvolt_per_K": {"300 K": -164, "600 K": -174, "900 K": -181}, "gap_of_these_bands_eV": 2.96}, "structure": {"cell": {"a": 5.666, "b": 6.14, "c": 10.007, "beta": 124.36}, "sites": [["Y", "2a", 0, 0, 0], ["Bi", "4e", 0.2351, 0.0351, 0.7475], ["In", "2d", 0.5, 0, 0.5], ["O", "4e", 0.1117, 0.1774, 0.4399], ["O", "4e", 0.2729, 0.6872, 0.4354], ["O", "4e", 0.3957, 0.0491, 0.2554]], "relaxed_in": "r²SCAN", "starting_structure": "a calculated one from the Alexandria database"}, "ground_state": {"method": "r²SCAN", "program": "dft", "energy_above_hull_meV_per_atom": 57, "magnetic_order": "none"}, "notes_on_the_results": {"notes": ["The bands have a gap of 2.96 eV, against a gap of 3.35 eV without spin–orbit coupling.", "Within 0.3 eV of their bottom, the conduction bands have minima at Γ (one valley), at the zone-boundary point k = (0.5, 0, 0) (one valley, 0.02 eV higher) and at a point near k = (0.4, 0.1, −0.8) (one valley, 0.22 eV higher). Here k is in the reciprocal axes of the conventional cell. Valleys with a barrier of under 15 meV between them count as one. Where two bands cross, the interpolation can make the crossing look like a valley.", "The sums count the calculated bands' states within 1.2 eV of the band edges, with BoltzTraP2's limit on the Fermi function's argument (fd._FD_XMAX) set to 60. For the second set, our script finds the mean squared velocity at each energy in bins of 0.005 meV, on up to eight randomly shifted k-meshes.", "BoltzTraP2 interpolated the bands from 1,127 k-points that symmetry leaves distinct, and misses further points near the edges by about 1 meV. The crystal's lattice planes lie up to 8.3 Å apart, so each k-point near a band edge was put on a line of 16 across the zone, at right angles to those planes. As a check, the sums were repeated with lines of half as many, and with a Fourier series that is smoother from one line to the next, each time with other random shifts. That changes the given tables of Seebeck coefficients and conductivities by 2% or less, with a coefficient's size taken as at least 86 μV/K and at most 500.", "The remaining notes are on the crystal's structure and ground state.", "Without spin–orbit coupling, a wide gap in r²SCAN of an oxide of Bi is typically within about 10% of the measured edge of absorption."]}, "run_times": {"this_property": ["r²SCAN+SOC single point with band energies, 2 runs (20 atoms, 36 k-points): 49 s (bands at 45 k-points) and 53 s (bands at 167 k-points) on 16 vCPUs.", "r²SCAN+SOC single point with band energies, 5 runs (20 atoms, 36 k-points, bands at 189 k-points): 1.9 to 4.8 min each on 16 vCPUs (Intel Xeon), summing to 14 min.", "BoltzTraP2, band interpolation and Boltzmann transport, 3 runs (20 atoms, 10 bands): from 15 s to 19 s (both of those: 1,127 irreducible k-points) on 4 vCPUs (AMD EPYC), summing to 50 s.", "BoltzTraP2, band interpolation and search for valleys (20 atoms, 10 bands, 188 irreducible k-points): 3 s on 4 vCPUs (AMD EPYC).", "Together these used 4.4 vCPU-hours."]}}